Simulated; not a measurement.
{"formula": "KRh(SeO4)2", "space_group": "R-3", "property": "relaxed structure and formation energy", "method": {"name": "r²SCAN", "program": "dft", "known_error": "On oxides and halides in our tests, it missed measured formation enthalpies by 0.07 eV per atom and volumes by 1% on average. Its competing phases and elements may have used any of our builds. Put on one zero, their energies agreed within 0.13 meV per atom in nine of ten, but about one magnetic run in fifty ended in another state."}, "notes": ["A learned potential took the relaxation's first steps, and DFT finished it. No distortion of lower symmetry was looked for, except any that an order of spins or orbitals brings, so the crystal may be unstable against one.", "The hull is built from a list of measured and predicted phases of these elements, in the same method. Most of those were relaxed by a learned potential and then loosely by DFT, which in a few left the potential's cell as it was.", "In our tests the cohesive energies of 22 transition metals missed by 0.4 eV per atom on average, and a compound carries its elements' errors in proportion.", "A label such as O1 counts that element's sites, in the structure's order.", "The formation energy is relative to bcc K, fcc Rh, trigonal Se and O₂ molecules.", "Our list of phases has no other structure of this formula, so none was compared.", "In our tests on compounds of Rh, Ir, Pd, Pt or Au with oxygen or a halogen, the gap in r²SCAN was typically 30 to 50% narrower than HSE06's, which may itself be too wide."], "values": {"formation_energy_eV_per_atom": -0.962, "energy_above_hull_meV_per_atom": 10, "cohesive_energy_eV_per_atom": 3.8, "band_gap_eV": 2.24, "gap_is_direct": false, "least_direct_gap_eV": 2.26, "density_g_per_cm3": 4.13, "volume_Å3_per_atom": 14.33, "magnetic_order": "none", "dimensions_of_bonding": 3, "is_polar": false, "nearest_neighbours_Å": {"Se–O": 1.62, "Rh–O": 2.02, "K–O": 2.93}, "neighbours": {"K": "12 O (6 at 2.93 and 6 at 3.39 Å)", "Rh": "6 O at 2.02 Å [RhO₆ octahedron]", "Se": "4 O (1 at 1.62 and 3 at 1.67 Å) [SeO₄ tetrahedron]", "O1": "1 Se at 1.62 Å and 3 K at 2.93 Å", "O2": "1 Se at 1.67 Å, 1 Rh at 2.02 Å (Se–O–Rh 127°) and 1 K at 3.39 Å"}, "shortest_distances_of_other_pairs_Å": {"K–Se": 3.72}, "lowest_mixture_of_other_formulas": [{"formula": "K2Se2O7", "space_group": "C2/c", "share_of_atoms": 0.458, "formation_energy_eV_per_atom": -1.212, "structure_is_from": "the Materials Project"}, {"formula": "RhO2", "space_group": "P4_2/mnm", "share_of_atoms": 0.25, "formation_energy_eV_per_atom": -0.956, "structure_is_from": "the Materials Project"}, {"formula": "SeO2", "space_group": "P4_2/mbc", "share_of_atoms": 0.25, "formation_energy_eV_per_atom": -0.705, "structure_is_from": "the Materials Project"}, {"formula": "O2", "space_group": "C2/m", "share_of_atoms": 0.042, "formation_energy_eV_per_atom": -0.028, "structure_is_from": "the Materials Project"}], "energy_above_that_mixture_meV_per_atom": 10}, "structure": {"cell": {"a": 4.885, "c": 24.962}, "sites": [["K", "3a", 0, 0, 0], ["Rh", "3b", 0, 0, 0.5], ["Se", "6c", 0, 0, 0.2361], ["O", "6c", 0, 0, 0.301], ["O", "18f", -0.0025, 0.3432, 0.1177]], "relaxed_in": "r²SCAN", "before_relaxation": {"source": "a calculated one from the Alexandria database", "space_group": "R-3", "cell": {"a": 4.983, "c": 25.791}, "sites": [["K", "3a", 0, 0, 0], ["Rh", "3b", 0, 0, 0.5], ["Se", "6c", 0, 0, 0.2344], ["O", "6c", 0, 0, 0.2984], ["O", "18f", 0.0011, 0.3467, 0.1186]]}}, "notes_on_the_results": {"notes": ["Through its 6 O, Rh shares corners with 6 Se. Through its 4 O, Se shares corners with 3 Rh. That count leaves out K.", "No moments survive from a start with parallel spins.", "The band gap is indirect, from the zone-boundary point k = (0.5, 0, 0.5) to a point near k = (0.34, −0.19, 1.48). The least direct gap lies at a point near k = (0.23, 0.14, 1.33). Here k is in the reciprocal axes of the conventional cell."]}, "run_times": {"relaxation_and_ground_state": ["The learned potential PET-MAD, first guess at the structure, which DFT may not use (12 atoms): 15 s on 4 vCPUs (AMD EPYC).", "r²SCAN single point, 2 runs (12 atoms): 9 s (64 k-points, spin-polarised) and 18 s (256 k-points) on 4 vCPUs (Intel Xeon).", "r²SCAN relaxation (12 atoms, 64 k-points, 6 steps): 19 s on 4 vCPUs (Intel Xeon).", "r²SCAN single point with band energies, 3 runs (12 atoms, 64 k-points): from 9 s (bands at 19 k-points) to 26 s (bands at 79 k-points) on 4 vCPUs (Intel Xeon), summing to 45 s.", "Together these used 7.1 vCPU-minutes."]}}